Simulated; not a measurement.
{"formula": "Ca2W2N5", "space_group": "C2/m", "property": "orbital make-up of the electronic states", "method": {"name": "r²SCAN, with Löwdin's projections of the states", "program": "our DFT code", "known_error": "In our tests on 61 crystals, our DFT code and VASP agreed within 0.05 eV on a centre and 1 point on a share nine times in ten, but another choice of orbitals often changes a share by 10 to 60% of itself, and typically moves a centre by 0.1 eV, or by 0.3 for an early metal's d and 0.7 for a metal's p."}, "notes": ["Our DFT code projects the states on free atoms' orbitals, made orthogonal by Löwdin's method, and our own script averages over energy, so counts and shares are approximate.", "A shell's centre is the mean energy of the middle 80% of its filled states, over all its element's atoms, and its marks are the means around their 10% and 90% points. Its count includes its share of the bonds, so a formally empty shell has one too.", "What a shell has below the lowest energy that is counted, as in the 2s bands of N, O and F, is left out, so its count can be short.", "Energies are from the Fermi level, and states are counted down to −12 eV. A shell may have gaps between its marks, so its centre is a mean and needn't be a level. Weight in a distant band can pull a mark far out, and the centre too.", "Densities of states are of both spins, and are converged to about 5%, except beside narrow peaks and in dips. Those at the Fermi level are averaged over about 0.1 eV, so beside a steep edge they take in its tail.", "The rest of the states lies in shells that aren't named, such as most elements' outer s, or in no orbital, as between the atoms. Most metals' empty p shells aren't projected on, so their neighbours' counts and shares take in part of that weight.", "The empty d shell of Ca is projected on for the shares, and not for the counts.", "The d shell of Ca is wide enough to take in part of the neighbours' states, so its weight at the Fermi level can be too high.", "These states are calculated without spin–orbit coupling, which would split W 5d."], "values": {"filled_shells": {"W 5d": {"electrons_per_atom": 3.7, "centre_eV": -5.56, "lower_mark_eV": -7.4, "upper_mark_eV": -1.7}, "N 2p": {"electrons_per_atom": 4.3, "centre_eV": -4.73, "lower_mark_eV": -7.1, "upper_mark_eV": -2.8}}, "states_at_the_fermi_level_per_eV_per_atom": 0.15, "mean_states_per_eV_per_atom_in_ranges_from_the_fermi_level": {"−1.5 to 0 eV": 0.074, "−0.3 to 0 eV": 0.13, "0 to 0.3 eV": 0.24, "0 to 1.5 eV": 0.29}, "shares_at_the_fermi_level_percent": {"W 5d": 68, "N 2p": 20, "Ca 3d": 7, "the rest": 5}, "states_at_the_fermi_level_per_eV_per_atom_of_its_element": {"Ca 3d": 0.049, "W 5d": 0.47, "N 2p": 0.053}}, "structure": {"cell": {"a": 12.328, "b": 3.692, "c": 5.834, "beta": 99.97}, "sites": [["Ca", "4i", 0.4243, 0, 0.6902], ["W", "4i", 0.1456, 0, 0.8934], ["N", "2a", 0, 0, 0], ["N", "4i", 0.1132, 0, 0.5854], ["N", "4i", 0.3205, 0, 0.9852]], "relaxed_in": "r²SCAN", "starting_structure": "a calculated one from the Alexandria database"}, "ground_state": {"method": "r²SCAN", "program": "our DFT code", "energy_above_hull_meV_per_atom": 66, "magnetic_order": "none"}, "notes_on_the_results": {"notes": ["Within 1.5 eV of the Fermi level the density of states, per eV and atom and averaged over about 0.1 eV, is highest (0.67) at the upper end of that range. Unaveraged, it is under 0.002, as in a gap or a very light band, from about −1.97 to −1.02 eV."]}, "run_times": {"this_property": ["Our DFT code, r²SCAN single point with density of states, 2 runs (9 atoms, 600 k-points, 4,332-point k-mesh for the density of states): 40 s each on 16 vCPUs (AMD EPYC).", "Of these, the runs added for the analysis of the shells (methods run: r²SCAN) used 11 vCPU-minutes.", "Of these, the runs added for the analysis of the Fermi level (methods run: r²SCAN) used 11 vCPU-minutes.", "A calculation may also rest on runs that weren't added for it."]}}